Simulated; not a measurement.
{"series": "Added Cl atoms in amorphous In–Ga oxide (In:Ga = 1:2)", "what_changes": "the site", "about": "These values are gathered from the members' own records, and the series may have further members that aren't given here. A pair of members is compared in the methods that have both. The methods disagree on it if two put it in opposite orders, each by more than any stated margin, and it's otherwise too close to tell if one is within that margin. Signs are counted likewise. A percentage is null where the mean size is within the margin. Agreement between methods doesn't show that they're right.", "quantities": [{"quantity": "the formation energy at charge −1, in eV", "methods_and_checks": ["Plane-wave PAW DFT in our DFT code, in periodic amorphous cells of about 72 metal atoms that a learned potential quenched and r²SCAN relaxed. r²SCAN found the structures, and the hybrids are single points there. DD-PBE0 has 1/ε∞ of exact exchange, and HISS is a double range-separated hybrid. Each site is an O that was chosen at random, apart from its cell's others. \"HSE06, relaxed\" is no single point, but has each structure converged again in HSE06. At each charge DFT relaxed starting structures about the site. Where a first round of those gave a form of the wanted sort, with an even number of electrons, a learned potential proposed more. The lowest form of that sort was taken, which needn't be the lowest in the cell. Where hops were searched, it then settled, step by step, into any lower minimum that it reaches with its charge kept, either over less than 0.2 eV or, if that minimum is no hop away, by a way no higher than its lowest hop. The film wasn't annealed about it. Only the ion Cl⁻ was searched, between the film's atoms or in the place of an O that it pushes out. The first starts lay within about 3.5 Å of the chosen O, and were followed wherever they relaxed to. A formation energy has the Fermi level at the same method's conduction edge, counts Cl from ½Cl₂ at rest, and has Kumagai and Oba's correction for a charge's images. A site that has no such form, as one that traps nothing, has no value. At 30 sites of ten such defects in three compositions, r²SCAN's search was repeated with up to twice the starts and other random shakes. Of their 55 forms, 51 kept their energy within 0.05 eV. The other four differed by 0.3 to 0.5 eV (20 to 35% of r²SCAN's mean gap), two each way, so a search can miss a lower form. In cells four times as large, relaxed again in r²SCAN at the lower cutoff and with no new search, 55 formation energies moved by 0.13 eV, and 39 levels by 0.12 (root mean squares; both about 9% of that gap). Those of charged added O, of two holes and of two trapped electrons moved by up to 0.5. At the same structures, 16 r²SCAN levels differed in VASP by 0.04 eV, and 47 formation energies by 0.08 (root mean squares; 3 and 6% of that gap). No energy or level of this defect in an amorphous film was compared with a measurement, so those and their trends with composition are unchecked. In crystals, the enthalpies of making ZnCl₂, GaCl₃ and InCl₃ from their metals' oxides and Cl₂, with O₂ given off, were compared with measured ones, at 298 K and with r²SCAN's harmonic modes. HSE06's were 0.06 eV off for each Cl (a root mean square; 25% of these small enthalpies), within our bar of 0.2 eV, r²SCAN's 28%, DD-PBE0's 24% and HISS's 9%. HSE06's changes between metals were off by 12% of the measured changes, within our bar of 50%. None has dispersion, which would lower these open crystals, so errors may cancel there. HSE06's gap of amorphous InGaZnO₄ is 21% under measured ones, and DD-PBE0's and HISS's are 8 to 9% over."], "members": [{"member": "cell 1, site 165", "note": "Its own metals are InGa2.", "r²SCAN": -0.91, "HSE06": -0.73, "DD-PBE0": -1.21, "HISS": -1.24, "HSE06, relaxed": -0.76}, {"member": "cell 2, site 166", "note": "Its own metals are In2. A form of it settled lower while its hops were searched.", "r²SCAN": -0.56, "HSE06": -0.44, "DD-PBE0": -0.92, "HISS": -0.97, "HSE06, relaxed": -0.47}, {"member": "cell 3, site 164", "note": "Its own metals are In2Ga. A form of it settled lower while its hops were searched.", "r²SCAN": -0.88, "HSE06": -0.68, "DD-PBE0": -1.16, "HISS": -1.11, "HSE06, relaxed": -0.71}, {"member": "cell 4, site 120", "note": "Its own metals are In2Ga. A form of it settled lower while its hops were searched.", "r²SCAN": -0.72, "HSE06": -0.64, "DD-PBE0": -1.14, "HISS": -1.25, "HSE06, relaxed": -0.69}, {"member": "cell 5, site 73", "note": "Its own metals are In2Ga.", "r²SCAN": -0.46, "HSE06": -0.35, "DD-PBE0": -0.87, "HISS": -0.96, "HSE06, relaxed": -0.38}, {"member": "cell 6, site 92", "note": "Its own metals are In3. A form of it settled lower while its hops were searched.", "r²SCAN": -0.58, "HSE06": -0.49, "DD-PBE0": -0.99, "HISS": -1.0, "HSE06, relaxed": -0.52}, {"member": "cell 7, site 105", "note": "Its own metals are Ga. A form of it settled lower while its hops were searched.", "r²SCAN": -0.79, "HSE06": -0.64, "DD-PBE0": -1.14, "HISS": -1.29, "HSE06, relaxed": -0.67}, {"member": "cell 8, site 95", "note": "Its own metals are In2Ga.", "r²SCAN": -0.69, "HSE06": -0.52, "DD-PBE0": -0.99, "HISS": -0.93, "HSE06, relaxed": -0.57}], "agreement": {"margin": 0.05, "all methods": {"on_each_member's_sign": {"agree": 8, "disagree": 0}, "on_each_pair's_order": {"agree": 15, "disagree": 3, "too_close_to_tell": 10}}, "HSE06 against r²SCAN": {"on_each_member's_sign": {"agree": 8, "disagree": 0}, "on_each_pair's_order": {"agree": 21, "disagree": 0, "too_close_to_tell": 7}, "mean_difference": 0.138, "mean_absolute_difference_as_percent_of_the_mean_size": 19.7, "mean_absolute_difference_in_changes_between_members_as_percent_of_their_mean_size": 27.7}, "DD-PBE0 against r²SCAN": {"on_each_member's_sign": {"agree": 8, "disagree": 0}, "on_each_pair's_order": {"agree": 20, "disagree": 0, "too_close_to_tell": 8}, "mean_difference": -0.354, "mean_absolute_difference_as_percent_of_the_mean_size": 50.6, "mean_absolute_difference_in_changes_between_members_as_percent_of_their_mean_size": 34.6}, "HISS against r²SCAN": {"on_each_member's_sign": {"agree": 8, "disagree": 0}, "on_each_pair's_order": {"agree": 15, "disagree": 3, "too_close_to_tell": 10}, "mean_difference": -0.395, "mean_absolute_difference_as_percent_of_the_mean_size": 56.5, "mean_absolute_difference_in_changes_between_members_as_percent_of_their_mean_size": 72.5}, "HSE06, relaxed against r²SCAN": {"on_each_member's_sign": {"agree": 8, "disagree": 0}, "on_each_pair's_order": {"agree": 21, "disagree": 0, "too_close_to_tell": 7}, "mean_difference": 0.103, "mean_absolute_difference_as_percent_of_the_mean_size": 14.7, "mean_absolute_difference_in_changes_between_members_as_percent_of_their_mean_size": 29.2}}}, {"quantity": "the barrier of the lowest hop found at charge −1 (Cl moves to another place), in eV", "methods_and_checks": ["Plane-wave PAW DFT in our DFT code, in periodic amorphous cells of about 72 metal atoms that a learned potential quenched and r²SCAN relaxed. r²SCAN found the structures, and the hybrids are single points there. DD-PBE0 has 1/ε∞ of exact exchange, and HISS is a double range-separated hybrid. Each site is an O that was chosen at random, apart from its cell's others. \"HSE06, relaxed\" is no single point, but has each structure converged again in HSE06. At each charge DFT relaxed starting structures about the site. Where a first round of those gave a form of the wanted sort, with an even number of electrons, a learned potential proposed more. The lowest form of that sort was taken, which needn't be the lowest in the cell. Where hops were searched, it then settled, step by step, into any lower minimum that it reaches with its charge kept, either over less than 0.2 eV or, if that minimum is no hop away, by a way no higher than its lowest hop. The film wasn't annealed about it. Only the ion Cl⁻ was searched, between the film's atoms or in the place of an O that it pushes out. The first starts lay within about 3.5 Å of the chosen O, and were followed wherever they relaxed to. A hop moves the defect by over 1.5 Å, or changes which anions are bonded to each other. It keeps its charge all the way, and in r²SCAN has a barrier back of at least 0.15 eV. Ways on which the charge leaves for a band weren't aimed at, and don't count. A move of under 2.5 Å counts only if the ion both loses a metal and gains one. Changing places with an O was hardly searched. A hop may only cross the void that it's in, and leaving that can take several times as much, so the lowest doesn't show how mobile it is. A hop's barrier is r²SCAN's highest saddle over the start, with no zero-point energy or correction for images. Where it has several, those within 0.1 eV of that one were tested too, and some lower ones, as where its prefactor is large. Its rate adds the waiting time over any of them that lengthens the wait by a quarter or more in some method. An untested one may still be the slowest. A rate is along that one way, and counts no time in any minimum but the start. A hop's end may fall further. A single hop may be undone, so these aren't the activation energies of diffusion. A hop is a site's lowest of its sort in r²SCAN, even where the defect would sooner ionise. A site has no value where none of that sort was converged, and may have none where its search suggests a lower one, so those that have one needn't be typical. Nor has it one in a method in which the hop is shallow, with a filled level at its start or a counted saddle over the conduction edge or within 0.3 eV of it. Of a site's hops that end with the same sort of bonds among anions, only the lowest counts, and none does where a lower way was left unjoined. At 14 sites of seven such defects in two compositions, r²SCAN's search was repeated with about twice the starts and paths. Two, of F and Cl in an O's place, found lower starts and hadn't ended. Of the others' 14 lowest barriers, eight stayed within 0.05 eV, and six fell, by 3 to 23%, so a lower hop is often missed. Converged again in cells four times as large, in r²SCAN at the lower cutoff, 13 barriers moved by 0.06 eV (root mean square; 4% of their mean), and one of them by about 20%. Another, which moves 26 atoms, didn't converge there. At the same structures, 94 r²SCAN barriers, none of them O₂'s, differed in VASP by 0.05 eV (root mean square; 4% of their mean), and the oxide ion's by 9%. Against the RPA at the same structures, 131 barriers of F, Cl, N₂ and the oxide ion differed by 8% in r²SCAN, 4% in HSE06, 5% in DD-PBE0 and 14% in HISS (root mean squares, over their mean of 1.3 eV). These defects' prefactors weren't tested, and nor was the harmonic approximation. We know of no measured barrier or rate that is surely this defect's, so these values are unchecked."], "members": [{"member": "cell 1, site 165", "note": "Its own metals are InGa2.", "r²SCAN": 1.09, "HSE06": 1.07, "DD-PBE0": 1.09, "HISS": 1.19, "HSE06, relaxed": 1.07}, {"member": "cell 2, site 166", "note": "Its own metals are In2. It starts from a lower form than the first search's, into which it settled.", "r²SCAN": 1.76, "HSE06": 1.64, "DD-PBE0": 1.6, "HISS": 1.51, "HSE06, relaxed": 1.62}, {"member": "cell 3, site 164", "note": "Its own metals are In2Ga. It starts from a lower form than the first search's, into which it settled.", "r²SCAN": 2.16, "HSE06": 2.27, "DD-PBE0": 2.31, "HISS": 2.47, "HSE06, relaxed": 2.25}, {"member": "cell 4, site 120", "note": "Its own metals are In2Ga. It starts from a lower form than the first search's, into which it settled.", "r²SCAN": 1.88, "HSE06": 1.94, "DD-PBE0": 1.97, "HISS": 2.14, "HSE06, relaxed": 1.95}, {"member": "cell 5, site 73", "note": "Its own metals are In2Ga.", "r²SCAN": 1.46, "HSE06": 1.55, "DD-PBE0": 1.59, "HISS": 1.74, "HSE06, relaxed": 1.55}, {"member": "cell 7, site 105", "note": "Its own metals are Ga. It starts from a lower form than the first search's, into which it settled.", "r²SCAN": 0.69, "HSE06": 0.71, "DD-PBE0": 0.73, "HISS": 0.84, "HSE06, relaxed": 0.73}, {"member": "cell 8, site 95", "note": "Its own metals are In2Ga.", "r²SCAN": 1.01, "HSE06": 1.08, "DD-PBE0": 1.1, "HISS": 1.17, "HSE06, relaxed": 1.07}], "agreement": {"margin": 0.05, "all methods": {"on_each_member's_sign": {"agree": 7, "disagree": 0}, "on_each_pair's_order": {"agree": 19, "disagree": 1, "too_close_to_tell": 1}}, "HSE06 against r²SCAN": {"on_each_member's_sign": {"agree": 7, "disagree": 0}, "on_each_pair's_order": {"agree": 20, "disagree": 0, "too_close_to_tell": 1}, "mean_difference": 0.03, "mean_absolute_difference_as_percent_of_the_mean_size": 4.9, "mean_absolute_difference_in_changes_between_members_as_percent_of_their_mean_size": 14.1}, "DD-PBE0 against r²SCAN": {"on_each_member's_sign": {"agree": 7, "disagree": 0}, "on_each_pair's_order": {"agree": 19, "disagree": 0, "too_close_to_tell": 2}, "mean_difference": 0.0486, "mean_absolute_difference_as_percent_of_the_mean_size": 6.6, "mean_absolute_difference_in_changes_between_members_as_percent_of_their_mean_size": 18.2}, "HISS against r²SCAN": {"on_each_member's_sign": {"agree": 7, "disagree": 0}, "on_each_pair's_order": {"agree": 19, "disagree": 1, "too_close_to_tell": 1}, "mean_difference": 0.144, "mean_absolute_difference_as_percent_of_the_mean_size": 15.0, "mean_absolute_difference_in_changes_between_members_as_percent_of_their_mean_size": 31.5}, "HSE06, relaxed against r²SCAN": {"on_each_member's_sign": {"agree": 7, "disagree": 0}, "on_each_pair's_order": {"agree": 20, "disagree": 0, "too_close_to_tell": 1}, "mean_difference": 0.0271, "mean_absolute_difference_as_percent_of_the_mean_size": 5.1, "mean_absolute_difference_in_changes_between_members_as_percent_of_their_mean_size": 13.8}}}]}